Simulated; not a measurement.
{"formula": "LaY2In2", "space_group": "P4/mbm", "property": "relaxed structure and formation energy", "method": {"name": "r²SCAN", "program": "dft", "known_error": "On alloys and other crystals with few anions or none in our tests, it missed measured formation enthalpies by 0.05 eV per atom and volumes by 1.5% on average. Its competing phases and elements may have used any of our builds. Put on one zero, their energies agreed within 0.13 meV per atom in nine of ten, but about one magnetic run in fifty ended in another state."}, "notes": ["A learned potential took the relaxation's first steps, and DFT finished it. No distortion of lower symmetry was looked for, except any that an order of spins or orbitals brings, so the crystal may be unstable against one.", "The hull is built from a list of measured and predicted phases of these elements, in the same method. Most of those were relaxed by a learned potential and then loosely by DFT, which in a few left the potential's cell as it was.", "In our tests the cohesive energies of 22 transition metals missed by 0.4 eV per atom on average, and a compound carries its elements' errors in proportion.", "The states at the Fermi level are averaged over about 0.1 eV.", "The formation energy is relative to double hcp La, hcp Y (ferromagnetic in r²SCAN, unlike the real metal; the moments lower that metal by about 40 meV per Y atom) and tetragonal In.", "Our list of phases has no other structure of this formula, so none was compared.", "r²SCAN can give a metal moments that are too large, or that the real one lacks, and can choose the wrong order."], "caution": "Some of these results are doubtful; see the notes after them.", "values": {"formation_energy_eV_per_atom": -0.496, "energy_above_hull_meV_per_atom": 90, "cohesive_energy_eV_per_atom": 3.89, "band_gap_eV": 0.0, "states_at_fermi_level_per_eV_per_atom": 0.86, "unenhanced_sommerfeld_coefficient_mJ_per_K2_per_mol_of_atoms": 2.04, "density_g_per_cm3": 6.07, "volume_Å3_per_atom": 29.9, "magnetic_order": "antiferromagnetic", "kind_of_order_is_decided_in_this_method": false, "net_moment_μB_per_formula_unit": 0.0, "dimensions_of_bonding": 3, "is_polar": false, "nearest_neighbours_Å": {"In–In": 3.08, "Y–In": 3.17, "La–In": 3.52}, "neighbours": {"La": "4 In at 3.52 Å, 8 Y at 3.79 Å and 2 La at 3.80 Å", "Y": "6 In (2 at 3.17 and 4 at 3.28 Å), 4 La at 3.79 Å and 2 Y at 3.80 Å", "In": "1 In at 3.08 Å, 6 Y (2 at 3.17 and 4 at 3.28 Å) and 2 La at 3.52 Å"}, "lowest_mixture_of_other_formulas": [{"formula": "Y3In2", "space_group": "I4/mcm", "share_of_atoms": 0.583, "formation_energy_eV_per_atom": -0.592, "structure_is_by_analogy": true}, {"formula": "La5In3", "space_group": "I4/mcm", "share_of_atoms": 0.267, "formation_energy_eV_per_atom": -0.547, "structure_is_by_analogy": true}, {"formula": "La2Y3In4", "space_group": "P2_1/c", "share_of_atoms": 0.15, "formation_energy_eV_per_atom": -0.635, "structure_is_by_analogy": true}], "energy_above_that_mixture_meV_per_atom": 90}, "structure": {"cell": {"a": 8.876, "c": 3.795}, "sites": [["La", "2a", 0, 0, 0], ["Y", "4h", 0.1749, 0.6749, 0.5], ["In", "4g", 0.3775, 0.8775, 0]], "relaxed_in": "r²SCAN", "before_relaxation": {"source": "a calculated one from the Alexandria database", "space_group": "P4/mbm", "cell": {"a": 8.892, "c": 3.777}, "sites": [["La", "2a", 0, 0, 0], ["Y", "4h", 0.1746, 0.6746, 0.5], ["In", "4g", 0.3766, 0.8766, 0]]}}, "notes_on_the_results": {"notes": ["The magnetic order is undecided, since the lowest states are too close to rank with confidence."]}, "run_times": {"relaxation_and_ground_state": ["The learned potential PET-MAD, first guess at the structure, which DFT may not use (10 atoms): 12 s on 4 vCPUs (Intel Xeon).", "r²SCAN single point, 10 runs (10 atoms): from 8 s (108 k-points, light settings) to 77 s (108 k-points, spin-polarised, light settings) on 4 vCPUs (AMD EPYC), summing to 7.0 min.", "r²SCAN single point, 13 runs (spin-polarised): from 14 s (20 atoms, 54 k-points, light settings) to 60 s (20 atoms, 81 k-points, light settings) on 16 vCPUs (AMD EPYC), summing to 5.3 min.", "r²SCAN relaxation, 2 runs (10 atoms, 126 k-points, spin-polarised): 22 s (5 steps) and 25 s (4 steps) on 16 vCPUs (AMD EPYC).", "r²SCAN single point with band energies (10 atoms, 288 k-points, bands at 122 k-points, spin-polarised): 47 s on 16 vCPUs (AMD EPYC).", "Together these used 2.3 vCPU-hours."]}}